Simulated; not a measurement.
{"formula": "SrSn3", "space_group": "R-3m", "property": "vacancy", "of": {"defect": "Sn vacancy", "site": ["Sn", "18h", 0.1556, 0.8444, 0.0464], "charge": 0}, "method": {"name": "r²SCAN supercell, relaxed in a fixed cell", "program": "dft", "known_error": "In 25 pure metals the vacancy's energy was 0.3 eV from the measured one on average and up to 1.1 eV off; no alloy or metallic compound was checked, and of magnetic compounds only two oxides, whose O vacancies were 0.3 and 0.9 eV too high."}, "notes": ["It is in a supercell of 48 atoms that repeats every 12.0 Å.", "Its cell was run without spin, so no moment was looked for.", "An element's sites are numbered in the order in which the structure lists them.", "The values leave out spin–orbit coupling.", "The remaining notes are on the crystal's structure and ground state.", "r²SCAN puts grey tin, the reference for Sn, about 0.1 eV per atom too far below white tin, the metal (against the real difference in Mehl et al., arXiv:2010.07168). So a metal's formation energy can be about 0.1 eV too high for each Sn atom, as our fit to measured intermetallics also finds, with a wide scatter. That changes its energy above the hull only where elemental Sn is a competing phase."], "caution": "Some of these results are doubtful; see the notes after them.", "structure": {"cell": {"a": 6.918, "c": 34.377}, "sites": [["Sr", "6c", 0, 0, 0.138], ["Sr", "6c", 0, 0, 0.2969], ["Sn", "18h", 0.1451, 0.8549, 0.4519], ["Sn", "18h", 0.1556, 0.8444, 0.0464]], "relaxed_in": "r²SCAN", "starting_structure": "a calculated one from the Materials Project"}, "values": {"formation_energy_with_its_atom_put_in_its_element_eV": 0.42, "the_same_with_no_atom_moved_eV": 0.53, "element_as": "grey Sn (space group Fd-3m)", "change_of_net_moment_muB": null}, "ground_state": {"method": "r²SCAN", "program": "dft", "energy_above_hull_meV_per_atom": 63, "magnetic_order": "none"}, "notes_on_the_results": {"notes": ["Of the sites that DFT relaxed, the cheapest is Sn2.", "Relaxing moves the nearest atoms: 8 Sn by 0.01 Å inwards on average; 4 Sr by 0.04 Å inwards on average.", "A learned potential (PET-OMat) gave DFT its first guesses, and found no other low minimum by pushing the atoms around this vacancy. Also relaxed: Sn1, 0.15 eV higher (its largest move is Sn's 0.19 Å).", "The crystal lies above a mixture that has elemental Sn, so Sn's chemical potential in it may be above the element's, which would raise the energy by as much."]}, "run_times": {"this_property": ["The learned potential PET-OMat, relaxations of a supercell with a vacancy (47 atoms, 2 defect positions): 38 s on 16 vCPUs (AMD EPYC).", "r²SCAN relaxation in a fixed cell, 2 runs (18 k-points): 80 s (47 atoms, 5 steps) and 88 s (48 atoms, 4 steps) on 16 vCPUs.", "r²SCAN relaxation in a fixed cell (47 atoms, 18 k-points, 5 steps): 6 s on one H100 GPU.", "r²SCAN single point, 2 runs (16 atoms): 25 s (54 k-points) and 1.9 min (324 k-points) on 4 vCPUs (Intel Xeon 6975P-C).", "r²SCAN single point, 4 runs: from 4 s (47 atoms, 18 k-points) to 9 s (48 atoms, 108 k-points) on one H100 GPU, summing to 30 s.", "r²SCAN single point (47 atoms, 18 k-points): 41 s on 16 vCPUs (AMD EPYC).", "Together these used 75 vCPU-minutes and 36 s of an H100.", "Its runs, timed or not, include those on the perfect crystal, but not any shared ones behind its element's energy."]}}